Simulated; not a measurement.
{"formula": "FrGdPo2", "space_group": "R-3m", "property": "Bader charges", "method": {"name": "r²SCAN+rVV10, with Bader's analysis of the density", "program": "our DFT code", "known_error": "In our tests on over 100 crystals, our DFT code's and VASP's mean charges of an element differed by 0.01 e in the median, and by about 0.3 e at most, in perchlorates, where our DFT code's match a calculation with all the electrons."}, "notes": ["A Bader charge is not an oxidation state: in a salt it's usually smaller, and in an alloy it also counts how the atoms share the space.", "Our own script averages the atoms' charges, and gives any maximum of the density on a bond between two like atoms of a non-metal or metalloid to those atoms.", "The values leave out spin–orbit coupling.", "The remaining notes are on the crystal's structure and ground state.", "Nearly all the compounds of Fr and Po from which the hull is built are copies of like elements' compounds, so a missing competing phase is likelier than usual.", "Without spin–orbit coupling, the gap in r²SCAN+rVV10 of a compound of Pb, Bi or Po can be far wider than the real one, as it is in PbTe and Bi₂Te₃.", "With spin–orbit coupling a gap in r²SCAN+rVV10 is usually too narrow, so it needn't be nearer the real one than the gap without.", "r²SCAN+rVV10 can choose the wrong magnetic order, or give one to a crystal that really has none."], "structure": {"cell": {"a": 4.643, "c": 27.634}, "sites": [["Fr", "3a", 0, 0, 0], ["Gd", "3b", 0, 0, 0.5], ["Po", "6c", 0, 0, 0.2305]], "relaxed_in": "r²SCAN+rVV10", "starting_structure": "a guess, made by putting other elements into another crystal's structure, with its cell estimated from like compounds, by learned potentials and a fit to DFT's volumes"}, "values": {"mean_charges_e": {"Fr": 0.73, "Gd": 1.71, "Po": -1.22}, "mean_basin_volumes_Å3": {"Fr": 45.5, "Gd": 20.2, "Po": 53.1}}, "ground_state": {"method": "r²SCAN+rVV10", "program": "our DFT code", "energy_above_hull_meV_per_atom": 0, "magnetic_order": "antiferromagnetic"}, "run_times": {"this_property": ["Our DFT code, r²SCAN+rVV10 single point with Bader charges (8 atoms, 128 k-points, spin-polarised): 39 s on 16 vCPUs (Intel Xeon)."]}}